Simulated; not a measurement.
{"material": "amorphous SiO₂/largely crystalline HfO₂ with an oxide layer of 50% In and 50% Na", "family": "dipole layers between amorphous silica and largely crystalline hafnia", "design": {"dopant": "Na", "codopant": "In", "share": 50}, "added_cations_1e14_per_cm2": {"In": 3.63, "Na": 3.63}, "method": "Learned potentials made this structure. NEP89 quenched the two films, and PET-MAD relaxed them, and then, with every mass set to 25 u, melted the middle of the stack at 5000 K, held it at 3200 K for 4.5 ps, cooled it to 1400 K in 9 ps and then to 100 K, and relaxed it. r²SCAN at 500 eV (PAW, Γ point, dipole correction) then relaxed it for up to 12 steps, towards 0.12 eV/Å. Atoms tagged 0 stayed where the potentials put them, and those tagged 2 moved as one body. The undoped stacks' and crystalline oxides' values were calculated beforehand in the DFT code, with the same PAW files. A threshold shift is the vacuum step of a blank, which is the same stack with a layer of HfO₂, less this stack's.", "check_against_measurements": "This method missed its check: for six elements, differences between mean shifts were 0.32 V off, where 0.25 was allowed and predicting no change gives 0.44. That supports a large change's direction, and not its size. The other quantities are unchecked. No measured shift was compared for In. No measured shift was compared for Na.", "limits": "There is no silicon channel, gate metal or fixed charge, and the layer was put at the interface by hand. The potentials have no explicit long-range electrostatics. PET-MAD's energies favour large dipoles more than r²SCAN's do, so it probably exaggerates differences between layers. The slab's free faces can set its gap. The melt's height is fixed by an assumed volume for each oxide, which the added thickness mostly repeats.", "note": "This is one small glass. Its step scatters from glass to glass by 0.6 to 1.2 V, depending on the layer, so only the mean of many is a prediction. A state's shares are as the DFT code divides it among the atoms, and another division would give other shares.", "zero_of_the_shifts": "The blank only adds HfO₂ to HfO₂, which should shift nothing, yet its vacuum step lies 0.26 ± 0.05 V from that of the stack with no layer, for an unknown cause. So the zero of these shifts is unsure by about that much, and those from the blank were mostly more negative than the measured ones.", "threshold_shift_of_all_cells_V": {"mean": -0.918, "standard_error": 0.085, "cells": 128, "mean_from_the_stack_with_no_layer": -0.653}, "r2SCAN": {"vacuum_step_hafnia_less_silica_eV": -1.462, "slab_gap_eV": 2.628, "highest_filled_state_shares": {"Si": 0.05, "O": 0.94, "Hf": 0.0, "In": 0.0, "Na": 0.01}, "lowest_empty_state_shares": {"Si": 0.04, "O": 0.55, "Hf": 0.08, "In": 0.3, "Na": 0.02}, "threshold_shift_V": -0.37, "largest_force_left_eV_per_angstrom": 1.133, "dopants": {"In": {"effective_coordination_number": 5.23, "oxygen_bond_angstrom": 2.19, "share_of_its_oxygens_on_Si": 0.47, "share_of_its_oxygens_on_Hf": 0.58}, "Na": {"effective_coordination_number": 4.97, "oxygen_bond_angstrom": 2.455, "share_of_its_oxygens_on_Si": 0.79, "share_of_its_oxygens_on_Hf": 0.37}}, "Si_O_Si_bridges": 42, "oxygens_on_one_Si": 12, "O_O_bonds": 0}, "structure_from_the_learned_potentials": {"cell_angstrom": [10.5, 10.5, 29.0], "elements": "Si O O O O Si O Si O O O O O O O O Si O O O O Si Si O Si Si Si Si O O O O O O O O O Si O O O Si Si O O O Si O Si Si Si Si O O Si O O O O O O O Si Si O O Si Si O Si O O Hf O O O Hf O O Hf O Hf Hf Hf O O O Hf Hf Hf O O O O O O O O O O O Hf O Hf Hf O O O Hf Hf O Hf O Hf O O O O O Hf Hf O O O O O Hf O O O O Hf Hf O Hf O O O O O O O Hf Hf In O Na O Na Na Na O O O In In O O O In", "tags": "1111100110011010000000000111011101111111110010011001101101101011000000012121111111212112121212121221222211211111112122222122211122122111222212221111111111111111", "positions_angstrom": [[9.127, 7.615, 11.64], [2.361, 6.466, 12.566], [1.834, 8.734, 15.206], [8.901, 8.036, 13.125], [3.959, 10.436, 10.554], [8.188, 0.898, 7.012], [1.486, 5.811, 5.364], [2.611, 9.674, 11.071], [8.484, 6.149, 11.24], [5.612, 6.841, 7.36], [10.018, 4.666, 8.623], [8.341, 3.544, 10.578], [10.359, 3.949, 14.23], [2.063, 1.444, 7.984], [8.718, 8.836, 10.593], [3.98, 1.221, 6.035], [5.26, 0.381, 6.606], [0.76, 6.857, 7.679], [5.217, 0.581, 8.206], [10.128, 4.132, 6.116], [8.543, 2.496, 7.339], [6.962, 6.324, 8.159], [1.515, 7.2, 6.273], [6.756, 0.891, 6.2], [4.861, 9.972, 9.314], [1.698, 6.89, 11.146], [9.402, 2.262, 10.713], [7.645, 1.129, 12.684], [9.312, 0.175, 6.038], [6.11, 3.709, 14.456], [6.343, 4.824, 12.01], [2.592, 8.13, 10.58], [3.102, 7.544, 6.486], [0.009, 6.662, 15.604], [4.246, 3.362, 13.077], [2.47, 9.689, 12.67], [6.268, 9.46, 9.938], [10.157, 2.538, 13.508], [1.436, 10.5, 10.293], [10.264, 1.712, 9.433], [6.656, 5.441, 9.507], [5.388, 2.361, 13.73], [1.259, 4.335, 6.077], [4.125, 8.691, 8.621], [1.588, 5.742, 9.967], [7.865, 5.227, 7.293], [2.407, 1.551, 6.353], [9.942, 9.377, 15.908], [0.556, 8.128, 16.008], [0.943, 5.465, 8.5], [9.067, 4.085, 7.372], [7.747, 9.148, 9.354], [6.244, 1.9, 12.442], [0.387, 9.993, 7.903], [5.988, 10.064, 14.657], [8.553, 2.13, 13.612], [1.448, 0.438, 5.657], [8.466, 1.016, 11.292], [4.761, 5.944, 14.005], [7.754, 7.709, 8.591], [10.477, 2.584, 11.91], [8.077, 10.421, 8.358], [7.493, 4.961, 10.825], [5.314, 4.661, 13.24], [0.643, 8.482, 5.72], [5.111, 9.277, 6.281], [0.287, 9.986, 6.279], [4.492, 8.036, 7.164], [2.027, 2.975, 5.62], [0.948, 0.635, 8.904], [1.867, 4.512, 7.58], [0.36, 1.287, 14.31], [8.486, 9.691, 22.098], [0.956, 8.018, 17.647], [4.606, 9.684, 23.584], [5.14, 1.07, 14.679], [10.243, 0.898, 19.557], [3.583, 7.939, 18.0], [8.914, 4.535, 17.967], [2.328, 6.244, 18.22], [8.71, 2.366, 16.397], [4.757, 7.919, 19.601], [0.652, 0.93, 23.195], [10.046, 0.912, 16.168], [7.371, 0.942, 21.815], [8.769, 6.194, 19.969], [8.986, 0.577, 18.004], [5.903, 0.937, 23.208], [7.551, 6.021, 18.142], [3.244, 6.176, 22.104], [3.598, 9.711, 20.022], [1.797, 9.678, 23.622], [6.382, 4.209, 17.879], [4.606, 6.179, 23.586], [3.479, 6.149, 19.956], [1.798, 6.175, 23.623], [3.763, 4.528, 17.892], [7.051, 6.191, 23.636], [1.801, 2.676, 23.622], [0.991, 0.938, 17.556], [4.656, 4.435, 21.621], [0.654, 7.928, 23.199], [4.652, 0.932, 21.623], [0.653, 4.428, 23.198], [2.331, 2.715, 17.943], [0.769, 9.664, 19.647], [4.609, 2.687, 23.578], [0.774, 6.33, 19.598], [7.662, 2.657, 18.171], [9.98, 7.99, 19.482], [0.835, 2.657, 19.461], [4.94, 0.976, 19.46], [5.992, 6.28, 19.402], [10.258, 4.494, 19.456], [9.899, 0.942, 21.611], [3.57, 2.737, 19.859], [9.903, 7.936, 21.616], [4.656, 7.927, 21.626], [9.856, 9.691, 23.569], [5.902, 4.438, 23.21], [8.489, 6.191, 22.104], [6.01, 9.438, 19.251], [7.374, 7.939, 21.818], [7.052, 2.689, 23.63], [7.048, 9.689, 23.628], [8.719, 9.65, 19.993], [4.998, 4.314, 19.517], [6.103, 2.658, 19.841], [2.125, 0.928, 21.807], [9.857, 6.186, 23.577], [6.644, 6.399, 16.396], [8.487, 2.692, 22.1], [3.242, 9.678, 22.105], [3.556, 0.967, 17.963], [7.468, 9.749, 17.937], [2.799, 6.128, 16.076], [9.9, 4.439, 21.615], [2.129, 7.926, 21.814], [7.374, 4.444, 21.82], [2.125, 4.427, 21.809], [8.827, 2.646, 19.867], [9.859, 2.687, 23.571], [5.905, 7.935, 23.213], [3.242, 2.679, 22.1], [3.211, 7.89, 13.814], [1.133, 4.582, 17.838], [2.655, 0.757, 14.466], [8.478, 7.903, 17.99], [0.188, 9.459, 13.266], [8.254, 4.231, 15.122], [8.122, 7.786, 15.099], [2.171, 2.99, 16.006], [4.924, 8.94, 14.315], [6.418, 1.06, 17.984], [4.812, 5.525, 16.125], [1.2, 4.827, 15.521], [6.798, 9.695, 16.031], [7.204, 10.331, 13.553], [0.226, 7.488, 11.365], [2.348, 9.719, 18.226]]}, "structure_after_r2SCAN": {"cell_angstrom": [10.5, 10.5, 29.0], "elements": "Si O O O O Si O Si O O O O O O O O Si O O O O Si Si O Si Si Si Si O O O O O O O O O Si O O O Si Si O O O Si O Si Si Si Si O O Si O O O O O O O Si Si O O Si Si O Si O O Hf O O O Hf O O Hf O Hf Hf Hf O O O Hf Hf Hf O O O O O O O O O O O Hf O Hf Hf O O O Hf Hf O Hf O Hf O O O O O Hf Hf O O O O O Hf O O O O Hf Hf O Hf O O O O O O O Hf Hf In O Na O Na Na Na O O O In In O O O In", "tags": "1111100110011010000000000111011101111111110010011001101101101011000000012121111111212112121212121221222211211111112122222122211122122111222212221111111111111111", "positions_angstrom": [[9.123, 7.628, 11.501], [2.286, 6.458, 12.653], [2.096, 9.582, 15.49], [8.665, 8.042, 12.93], [3.948, 10.39, 10.573], [8.188, 0.898, 7.012], [1.486, 5.811, 5.364], [2.594, 9.637, 11.082], [8.64, 6.162, 10.934], [5.612, 6.841, 7.36], [10.018, 4.666, 8.623], [8.289, 3.58, 10.346], [10.402, 4.446, 13.791], [2.063, 1.444, 7.984], [8.828, 8.906, 10.479], [3.98, 1.221, 6.035], [5.26, 0.381, 6.606], [0.76, 6.857, 7.679], [5.217, 0.581, 8.206], [10.128, 4.132, 6.116], [8.543, 2.496, 7.339], [6.962, 6.324, 8.159], [1.515, 7.2, 6.273], [6.756, 0.891, 6.2], [4.861, 9.972, 9.314], [1.668, 6.879, 11.194], [9.412, 2.383, 10.515], [7.667, 1.474, 12.533], [9.312, 0.175, 6.038], [6.017, 4.007, 14.29], [6.536, 4.995, 11.95], [2.647, 8.071, 10.671], [3.102, 7.544, 6.486], [0.478, 7.394, 14.758], [4.269, 3.68, 12.767], [2.337, 9.677, 12.674], [6.274, 9.459, 9.936], [10.195, 2.996, 13.169], [1.418, 10.468, 10.293], [10.268, 1.72, 9.305], [6.572, 5.461, 9.468], [5.345, 2.672, 13.507], [1.259, 4.335, 6.077], [4.125, 8.691, 8.621], [1.544, 5.753, 9.996], [7.865, 5.227, 7.293], [2.407, 1.551, 6.353], [9.967, 9.861, 15.483], [0.652, 8.721, 15.677], [0.943, 5.465, 8.5], [9.067, 4.085, 7.372], [7.747, 9.157, 9.326], [6.244, 2.177, 12.252], [0.387, 9.993, 7.903], [5.966, 10.412, 14.474], [8.586, 2.584, 13.308], [1.448, 0.438, 5.657], [8.534, 1.15, 11.204], [4.835, 6.293, 13.664], [7.754, 7.709, 8.591], [10.529, 2.883, 11.582], [8.077, 10.421, 8.358], [7.552, 5.018, 10.682], [5.34, 4.956, 13.006], [0.643, 8.482, 5.72], [5.111, 9.277, 6.281], [0.287, 9.986, 6.279], [4.492, 8.036, 7.164], [2.027, 2.975, 5.62], [0.948, 0.635, 8.904], [1.867, 4.512, 7.58], [0.395, 1.766, 13.984], [8.546, 10.178, 21.654], [0.785, 8.222, 17.275], [4.666, 10.171, 23.14], [5.079, 1.386, 14.45], [10.345, 1.443, 19.114], [3.542, 8.407, 17.585], [8.904, 4.991, 17.573], [2.31, 6.701, 17.797], [8.58, 2.848, 15.969], [4.734, 8.421, 19.16], [0.712, 1.416, 22.751], [9.936, 1.429, 15.747], [7.431, 1.429, 21.37], [8.816, 6.685, 19.524], [9.008, 1.106, 17.626], [5.963, 1.424, 22.764], [7.581, 6.505, 17.714], [3.303, 6.662, 21.66], [3.595, 10.227, 19.551], [1.857, 10.164, 23.178], [6.34, 4.682, 17.426], [4.666, 6.665, 23.141], [3.511, 6.625, 19.524], [1.858, 6.661, 23.178], [3.772, 5.059, 17.454], [7.111, 6.677, 23.192], [1.861, 3.162, 23.177], [0.959, 1.661, 16.964], [4.716, 4.921, 21.176], [0.714, 8.414, 22.755], [4.712, 1.419, 21.179], [0.713, 4.914, 22.754], [2.347, 3.296, 17.363], [0.821, 10.19, 18.967], [4.669, 3.173, 23.133], [0.842, 6.76, 19.278], [7.652, 3.145, 17.778], [10.046, 8.424, 19.024], [0.909, 3.156, 19.056], [4.904, 1.482, 19.017], [5.998, 6.802, 18.908], [10.304, 4.957, 19.029], [9.959, 1.428, 21.167], [3.603, 3.238, 19.383], [9.963, 8.423, 21.171], [4.716, 8.414, 21.182], [9.916, 10.178, 23.125], [5.962, 4.924, 22.766], [8.549, 6.677, 21.659], [6.032, 9.929, 18.974], [7.434, 8.426, 21.374], [7.112, 3.175, 23.186], [7.108, 10.175, 23.183], [8.78, 10.086, 19.554], [5.001, 4.816, 19.092], [6.128, 3.173, 19.427], [2.185, 1.414, 21.363], [9.917, 6.672, 23.132], [6.8, 6.742, 15.9], [8.547, 3.178, 21.655], [3.302, 10.165, 21.661], [3.564, 1.498, 17.46], [7.523, 10.234, 17.74], [2.988, 6.7, 15.579], [9.96, 4.926, 21.17], [2.189, 8.412, 21.37], [7.433, 4.931, 21.375], [2.185, 4.913, 21.364], [8.876, 3.126, 19.451], [9.919, 3.174, 23.127], [5.964, 8.421, 22.768], [3.301, 3.166, 21.656], [3.234, 8.13, 13.957], [1.153, 5.058, 17.428], [2.588, 1.053, 14.234], [8.492, 8.373, 17.555], [-0.13, 9.775, 12.732], [8.3, 4.815, 14.771], [8.078, 8.331, 14.912], [2.429, 3.728, 15.446], [4.949, 9.282, 14.058], [6.432, 1.515, 17.631], [4.96, 5.812, 15.787], [1.511, 5.467, 14.548], [6.732, 10.052, 15.853], [7.276, 10.714, 13.475], [0.258, 7.585, 11.411], [2.406, 10.219, 17.536]]}, "run_times": ["melt and quench of 2 cells with the learned potential PET-MAD, 64 runs (160 atoms): 1,886 to 6,805 s each on 4 vCPUs (AMD EPYC, Intel Xeon).", "r²SCAN relaxation, 128 runs (160 atoms): 115 to 591 s each on 16 vCPUs (AMD EPYC, Intel Xeon).", "HSE06 single point, 4 runs (160 atoms): 429 to 851 s each on 16 vCPUs (AMD EPYC, Intel Xeon)."]}